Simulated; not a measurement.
{"what": "Decomposition of WF5 in the gas", "formula": "WF5", "about": "The first step by which one uncharged molecule falls into two, in the gas, which competes with atomic layer deposition. Routes of several steps, chains of radicals, reactions between molecules and those on surfaces weren't searched, and any of them can be far faster. The molecule is a precursor, a co-reactant or a possible by-product of a cycle that deposits a conductor, and may never have been made. Formulas show which atoms are joined, and no multiple bonds.", "method": {"program": "The DFT code, in Gaussian basis sets, with all electrons and scalar relativity (X2C), but for the values that are marked as in plane waves.", "search": "The learned potential OrbMol-v2 searched each species' shapes, conformers and spins. It also ranked the breaking of every bond outside a ring, and the usual eliminations, in which an atom or group moves through a ring of up to six to another that then leaves. It sought the saddles of up to six with low products. DFT followed the loss of each ligand from a metal, and what the potential found likeliest of the rest. Retro-ene steps, those that break two bonds of a ring, and most within one alkyl group weren't searched.", "structures": "The lowest few forms of each low spin, and the saddles, were relaxed in PBE0-D3(BJ), which also gave the harmonic vibrations. That used x2c-TZVPPall on C and H, and the energies' basis on other atoms.", "energies": "Single points on those structures, each with a search for lower electronic states, in x2c-TZVPPall (quadruple zeta from K on) with added diffuse functions, and with no counterpoise correction. Open shells are unrestricted, and so is a singlet where that lowers it. Each species has the spin that is lowest in ωB97M-V, which is the main method, and a saddle has the molecule's. ωB97M(2) is a double hybrid, which can fail badly for a partly filled d shell.", "CCSD(T)": "On restricted Hartree–Fock orbitals, in x2c-TZVPPall, plus MP2's change on going to x2c-QZVPPall with added diffuse functions. Hf to Hg instead have cc-pwCVTZ-PP and cc-pwCVQZ-PP, with core potentials. The valence is correlated, with any shells just under it. It isn't extrapolated to a complete basis.", "plane_waves": "Four functionals that are used on metals' surfaces are shown for comparison, and enter no rate. They are PAW single points on the same structures and spins, with 10 Å or more between periodic images, and cutoffs centred on 510 or 570 eV. RPBE has no dispersion, and optB88-vdW is close kin to rev-vdW-DF2, so their agreement shows little.", "thermal_terms": "An ideal gas of rigid rotors with unscaled harmonic vibrations, in one conformer. The entropy of modes under about 100 cm⁻¹ is damped by Grimme's formula. All the methods share these terms, and the spin–orbit shift.", "charges_and_bond_orders": "Intrinsic charges come from the DFT code's own form of intrinsic atomic orbitals, and bond orders are Wiberg–Mayer indices in similar orbitals.", "rates": "A channel with a saddle has transition-state theory's rate, with no tunnelling. One without is a rough ceiling, as no path was calculated: the equilibrium constant, times the rate at which its products would rejoin at every collision of hard spheres 5 Å across. That ceiling and kT/h cap every channel. A barrier to rejoining, a change of spin or the need to line up can make the real rate lower by powers of ten. Each is then slowed to 100 Pa of N2 by Lindemann and Hinshelwood's formula, with strong collisions and harmonic states. They're forward rates alone, and an error of 10 kJ/mol changes one 8-fold at 300 °C. The shared entropies' error can be tenfold too, and isn't in the spread."}, "check_against_measurements": "On 30 measured transition metals' bond enthalpies (nearly all to F, Cl or methyl, and none of them to Zr or Hf), ωB97M-V is off by a mean of 18 kJ/mol (4.8%), and passes the marks that were set beforehand. Against 5 measured rates of silanes' and aluminium alkyls' eliminations at high pressure, the rates were off by a mean factor of 18.1 in ωB97M-V, 19.8 in PBE0-D3(BJ) and 86.0 in r²SCAN-D4. As free-energy barriers, in ωB97M-V, 8 differences between them of over 0.2 eV (0.68 on average) were 29% off, and 100% had the right sign. So ωB97M-V missed our pass mark (tenfold, with differences under 50% off and 85% right in sign). No transition metal's rate was checked, nor the slowing at low pressure.", "searched": {"starts_of_the_molecule": 20, "channels_ranked_by_the_learned_potential": 2, "saddles_sought": 0, "saddles_that_it_found": 0}, "channels": [{"reaction": "WF5 → WF4 + F", "how": "a ligand leaves the metal", "products_less_the_molecule": {"enthalpy_at_298_K_kJ_per_mol": {"ωB97M-V": 443.8, "PBE0-D3(BJ)": 453.0, "r²SCAN-D4": 470.1, "ωB97M(2)": 439.5, "CCSD(T)": 437.4}, "agreement": "They agree on its sign, and span 33 kJ/mol, or 7% of ωB97M-V's.", "the_same_in_plane_waves": {"rev-vdW-DF2": 474.8, "r²SCAN+rVV10": 472.5, "optB88-vdW": 469.3, "RPBE": 447.9}, "spin–orbit_shift_within_those_kJ_per_mol (self-consistent two-component PBE0's)": -2.9, "PBE0-D3(BJ)_entropy_at_298_K_and_1_bar_J_per_mol_K": 116}, "ceiling_on_the_forward_rate_at_300_°C": {"log10_per_s_in_100_Pa_of_N2": {"ωB97M-V": -24.3, "PBE0-D3(BJ)": -25.1, "r²SCAN-D4": -26.7, "ωB97M(2)": -23.9, "CCSD(T)": -23.7}, "in_ωB97M-V": {"at_high_pressure": {"log10_per_s": -24.3, "Arrhenius_energy_kJ_per_mol": 444, "log10_of_the_prefactor_per_s": 16.2}, "log10_of_the_share_of_10_Pa_of_this_reactant_that_this_step_alone_would_split_at_equilibrium": -15.1}}}], "these_channels_together": {"conditions": "10 Pa of the vapour in 100 Pa of N2. In ωB97M-V at 300 °C the fastest is WF5 → WF4 + F, which has only a ceiling. It's for single molecules, with no oligomer counted.", "fastest_of_them_at_300_°C": "the same in every method", "log10_of_the_ceiling_on_the_forward_rate_per_s": {"100 °C": {"ωB97M-V": -46.0, "PBE0-D3(BJ)": -47.3, "r²SCAN-D4": -49.7, "ωB97M(2)": -45.4, "CCSD(T)": -45.1}, "200 °C": {"ωB97M-V": -32.9, "PBE0-D3(BJ)": -33.9, "r²SCAN-D4": -35.8, "ωB97M(2)": -32.4, "CCSD(T)": -32.2}, "300 °C": {"ωB97M-V": -24.3, "PBE0-D3(BJ)": -25.1, "r²SCAN-D4": -26.7, "ωB97M(2)": -23.9, "CCSD(T)": -23.7}, "400 °C": {"ωB97M-V": -18.3, "PBE0-D3(BJ)": -19.0, "r²SCAN-D4": -20.3, "ωB97M(2)": -18.0, "CCSD(T)": -17.8}}, "spread_across_methods_in_powers_of_ten": {"100 °C": 4.6, "200 °C": 3.6, "300 °C": 3.0, "400 °C": 2.5}, "°C_at_which_the_ceiling_on_the_forward_rate_reaches_0.01_per_s": {"ωB97M-V": "over 800", "PBE0-D3(BJ)": "over 800", "r²SCAN-D4": "over 800", "ωB97M(2)": "over 800", "CCSD(T)": "over 800"}, "°C_at_which_WF5 → WF4 + F_alone_would_split_1%_of_10_Pa_of_its_reactant_at_equilibrium": {"ωB97M-V": "over 800", "PBE0-D3(BJ)": "over 800", "r²SCAN-D4": "over 800", "ωB97M(2)": "over 800", "CCSD(T)": "over 800"}}, "species": [{"species": "WF5", "spin_in_ωB97M-V": "doublet", "spins_relaxed_in_DFT": ["doublet"], "in_PBE0-D3(BJ)": {"ligands": [{"ligand": "F", "count": 2, "distances_Å": {"W–F": [1.825]}, "summed_bond_order": 0.88, "intrinsic_charge_e": -0.42}, {"ligand": "F", "count": 1, "distances_Å": {"W–F": [1.805]}, "summed_bond_order": 0.89, "intrinsic_charge_e": -0.4}, {"ligand": "F", "count": 2, "distances_Å": {"W–F": [1.882]}, "summed_bond_order": 0.73, "intrinsic_charge_e": -0.5}], "centre's_charge_e": {"intrinsic": 2.25, "Bader": 3.08}, "dipole_moment_D": 0.72, "highest_filled_level_eV": -6.92, "orbital_gap_eV": 3.11, "zero_point_energy_kJ_per_mol": 27.9, "entropy_at_298_K_J_per_mol_K": 373, "atoms_Å": "W 0.000 0.000 0.000; F 0.106 1.014 1.514; F -0.542 -1.720 -0.073; F -1.771 0.582 -0.260; F 1.778 -0.561 0.260; F 0.532 0.999 -1.433"}}, {"species": "WF4", "spin_in_ωB97M-V": "singlet", "spins_relaxed_in_DFT": ["singlet", "triplet"], "other_low_spins'_electronic_energies_over_it_kJ_per_mol": {"triplet": {"ωB97M-V": 52.8, "PBE0-D3(BJ)": 37.0, "r²SCAN-D4": 46.2, "ωB97M(2)": 64.7}}, "in_PBE0-D3(BJ)": {"ligands": [{"ligand": "F", "count": 4, "distances_Å": {"W–F": [1.821]}, "summed_bond_order": 0.88, "intrinsic_charge_e": -0.42}], "centre's_charge_e": {"intrinsic": 1.69, "Bader": 2.49}, "atoms_Å": "W 0.000 0.000 0.000; F 1.761 0.408 -0.220; F -1.498 -0.773 0.689; F 0.039 -1.175 -1.391; F -0.299 1.540 0.924"}}, {"species": "F", "spin_in_ωB97M-V": "doublet"}], "relaxed_again_in_plane_waves": {"method": "From the same search, relaxed in rev-vdW-DF2 with the spin held, and with vibrations by finite differences. Its entropy is harmonic, at 1 bar, with softer modes raised to 50 cm⁻¹.", "species": [{"species": "WF5", "in_rev-vdW-DF2": {"spin": "doublet", "entropy_at_298_K_J_per_mol_K": 385, "wavenumbers_cm⁻¹_(imaginary_as_negative)": "56 90 101 181 201 215 262 626 628 635 714 722"}}]}, "run_times": ["search over shapes, conformers and spins, with the learned potential OrbMol-v2, 2 runs (5 to 6 atoms): 34 to 44 s each on 4 vCPUs (AMD EPYC).", "rev-vdW-DF2 relaxations and vibrations in plane waves, in the DFT code (6 atoms): 1,905 s on 8 vCPUs (AMD EPYC).", "single points in four functionals in plane waves, in the DFT code, 5 runs (1 to 6 atoms): 52 to 252 s each on 8 vCPUs (AMD EPYC).", "PBE0-D3(BJ) relaxations and vibrations, in the DFT code, 3 runs (1 to 6 atoms): 5 to 3,061 s each on 4 vCPUs (AMD EPYC).", "single points in four functionals, with PBE0's charges and bond orders, in the DFT code, 4 runs (1 to 6 atoms): 7 to 296 s each on 4 vCPUs (AMD EPYC).", "survey of the ways to fall apart, with the learned potential OrbMol-v2 (6 atoms): 35 s on 4 vCPUs (AMD EPYC).", "PBE0 single points without and with spin–orbit coupling, in the DFT code, 3 runs (2 to 6 atoms): 4 to 51 s each on 4 vCPUs (AMD EPYC).", "CCSD(T) in a triple-zeta basis, and MP2 in a quadruple-zeta one, in the DFT code (6 atoms): 429 s on 16 vCPUs (AMD EPYC).", "CCSD(T) in a triple-zeta basis, and MP2 in a quadruple-zeta one, in the DFT code (5 atoms): 61 s on 8 vCPUs (AMD EPYC).", "CCSD(T) in a triple-zeta basis, and MP2 in a quadruple-zeta one, in the DFT code (1 atoms): 4 s on 4 vCPUs (AMD EPYC)."]}